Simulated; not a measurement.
{"formula": "Hf7ZrO16", "space_group": "P1", "property": "point defect", "of": {"defect": "interstitial H"}, "method": {"name": "r²SCAN supercell at one k-point, searched from several starting structures in PBEsol, corrected for its size, and set against HSE06's band edges", "program": "VASP 6.6.1, with our DFT code for the band edges and the permittivity, and pydefect 0.10.1 for the correction", "known_error": "Hydrogen's levels were 0.07 eV from measured ones on average in eight semiconductors, though in wide gaps it came out deep where a shallow state is also seen; formation energies were 0.5 eV off for Schottky and Frenkel pairs, nearly all in halides, and a like calculation of neutral oxygen vacancies was 0.8 eV off."}, "notes": ["Charges from +1 to −1 were calculated, in a supercell of 96 atoms whose images lie 10.1 Å apart. There, at one mean-value k-point, away from Γ, VASP relaxed eleven defect structures with PBEsol, and then, with r²SCAN, the best at each charge that the defect held. A relaxation stops, often at its first step in the second functional, once it is predicted to gain under 4 meV more in the first or 8 meV in the second, and that gain is counted. One that runs out of steps may have up to 50 meV left. The size correction (after Kumagai and Oba) uses a static permittivity of 20 to 24 by axis.", "Only its likeliest places were calculated, so a lower one may have been missed. Only the nearest neighbours are listed, so longer bonds may be left out. HSE06 often makes so wide a gap too narrow, by a few tenths of an eV or, in the widest, by over 2 eV, so levels may lie further from one edge or both than is given, and one just inside the true gap may be missed. The edges' error also passes into the formation energies of charged states, and of those with a shallow or localised carrier.", "The remaining notes are on the crystal's structure and ground state.", "The gap in r²SCAN is typically 20 to 30% too narrow, by our tests."], "values": {"host_band_gap_eV": 5.91, "stable_charges": [1, -1], "transition_levels": [{"charges": "+1/-1", "above_valence_band_eV": 3.87, "below_conduction_band_eV": 2.03}], "formation_energy_with_fermi_level_at_valence_band_top_eV": {"+1": -1.78, "-1": 5.96}, "formation_energy_with_fermi_level_in_mid_gap_eV": 1.17, "growth_for_these_energies": {"favours_the_defect": "most", "chemical_potentials_from_elements_at_0_K_eV": {"H": -0.71}, "in_equilibrium_with": ["H₂ gas at 1000 K and 1 bar"]}}, "structure": {"cell": {"a": 7.137, "b": 7.146, "c": 7.276, "alpha": 119.25, "beta": 119.16, "gamma": 90.33}, "sites": [["Hf", "1a", 0, 0, 0], ["Hf", "1a", 0.0167, 0.0165, 0.4999], ["Hf", "1a", 0.0326, 0.5323, 0.5653], ["Hf", "1a", 0.0493, 0.5493, 0.065], ["Hf", "1a", 0.4997, 0.4991, 0.0001], ["Hf", "1a", 0.5324, 0.0313, 0.5646], ["Hf", "1a", 0.5497, 0.0486, 0.0646], ["Zr", "1a", 0.5174, 0.5161, 0.5013], ["O", "1a", 0.0004, 0.8604, 0.6645], ["O", "1a", 0.1216, 0.3709, 0.7642], ["O", "1a", 0.1782, 0.928, 0.3012], ["O", "1a", 0.1861, 0.5481, 0.398], ["O", "1a", 0.3207, 0.1787, 0.1639], ["O", "1a", 0.3693, 0.7268, 0.8975], ["O", "1a", 0.389, 0.1384, 0.8005], ["O", "1a", 0.4096, 0.6602, 0.2634], ["O", "1a", 0.5011, 0.359, 0.6654], ["O", "1a", 0.6224, 0.8726, 0.7653], ["O", "1a", 0.6784, 0.4272, 0.2992], ["O", "1a", 0.6877, 0.0481, 0.3991], ["O", "1a", 0.8202, 0.6811, 0.1643], ["O", "1a", 0.8688, 0.2279, 0.8988], ["O", "1a", 0.8918, 0.6402, 0.802], ["O", "1a", 0.9104, 0.1598, 0.2646]], "relaxed_in": "r²SCAN", "starting_structure": "an ordered model of a disordered alloy, made by putting other elements into a structure from the Materials Project or the Crystallography Open Database and relaxing it with the learned potential PET-OMat"}, "ground_state": {"method": "r²SCAN", "program": "our DFT code", "energy_above_hull_meV_per_atom": 20, "magnetic_order": "none"}, "notes_on_the_results": {"notes": ["Aligned by the mean electrostatic potential, HSE06's valence-band top lies 0.72 eV below r²SCAN's, and its conduction-band bottom 0.45 eV above r²SCAN's, whose gap is 4.74 eV with the supercell's settings. These values leave out spin–orbit coupling, which narrows the ground state's gap by 0.04 eV. Unless it is said below, a deep level stays put while those edges move, so its depth changes by that edge's shift.", "The level (+1/−1) takes more than one electron at once (negative U), and there the charge 0 lies 1.19 eV higher.", "At a charge of +1, it has 1 O at 0.98 Å. At a charge of −1, it has 1 Zr at 1.91 Å, 1 Hf at 2.02 Å and 4 O at 2.10 to 2.29 Å.", "With the Fermi level at the valence-band top, the formation energy is 3.28 eV at a charge of 0. By these runs that charge is never stable.", "H₂ is taken as no richer than at 1000 K and 1 bar, and all else is at 0 K. Steam and hydrogen's other gaseous compounds are counted only as solids at 0 K, so in a crystal that hydrogen reduces easily the true formation energy is higher. With the Fermi level less than 1.78 eV above the valence-band top its energy is below zero, so it would form until it had pushed the Fermi level back."]}, "run_times": {"this_property": ["Our DFT code, r²SCAN single point (24 atoms, 48 k-points): 9 s on 16 vCPUs (AMD EPYC).", "Our DFT code, HSE06 single point with band energies (24 atoms, 3×3×3 k-mesh, bands at 3 k-points): 2.9 min on 16 vCPUs (AMD EPYC).", "Our DFT code, r²SCAN single point with band energies (24 atoms, 4×4×4 k-mesh, bands at 4 k-points): 17 s on 16 vCPUs (AMD EPYC).", "Our DFT code, r²SCAN DFPT Γ-point phonons, permittivity and Born charges with their ground state (24 atoms, 48 k-points, 48-point k-mesh for the density and further k-points of its own for the field's response): 2.4 min on 16 vCPUs (AMD EPYC).", "pydefect, finite-size charge corrections, 11 runs: 2 s each on 4 vCPUs (Intel Xeon), summing to 22 s.", "Its runs, timed or not, include those on the perfect crystal, and any on an element, but not those behind its hull of competing phases."]}}